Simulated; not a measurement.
{"material": "amorphous SiO₂/largely crystalline HfO₂ with an oxide layer of 75% Al and 25% Nb", "family": "dipole layers between amorphous silica and largely crystalline hafnia", "design": {"dopant": "Nb", "codopant": "Al", "share": 75}, "added_cations_1e14_per_cm2": {"Al": 5.44, "Nb": 1.81}, "method": "Learned potentials made this structure. NEP89 quenched the two films, and PET-MAD relaxed them, and then, with every mass set to 25 u, melted the middle of the stack at 5000 K, held it at 3200 K for 4.5 ps, cooled it to 1400 K in 9 ps and then to 100 K, and relaxed it. r²SCAN at 500 eV (PAW, Γ point, dipole correction) then relaxed it for up to 12 steps, towards 0.12 eV/Å. Atoms tagged 0 stayed where the potentials put them, and those tagged 2 moved as one body. The undoped stacks' and crystalline oxides' values were calculated beforehand in the DFT code, with the same PAW files. A threshold shift is the vacuum step of a blank, which is the same stack with a layer of HfO₂, less this stack's.", "check_against_measurements": "This method missed its check: for six elements, differences between mean shifts were 0.32 V off, where 0.25 was allowed and predicting no change gives 0.44. That supports a large change's direction, and not its size. The other quantities are unchecked. Measured with Al alone, in other stacks: +40 mV for each 10¹⁴/cm² (Suarez-Segovia et al., IEEE Electron Device Letters), and +0.12 V for 0.56 nm of its oxide (Zheng et al., IEEE Transactions on Electron Devices, 2022). No measured shift was compared for Nb.", "limits": "There is no silicon channel, gate metal or fixed charge, and the layer was put at the interface by hand. The potentials have no explicit long-range electrostatics. PET-MAD's energies favour large dipoles more than r²SCAN's do, so it probably exaggerates differences between layers. The slab's free faces can set its gap. The melt's height is fixed by an assumed volume for each oxide, which the added thickness mostly repeats.", "note": "This is one small glass. Its step scatters from glass to glass by 0.6 to 1.2 V, depending on the layer, so only the mean of many is a prediction. A state's shares are as the DFT code divides it among the atoms, and another division would give other shares.", "zero_of_the_shifts": "The blank only adds HfO₂ to HfO₂, which should shift nothing, yet its vacuum step lies 0.26 ± 0.05 V from that of the stack with no layer, for an unknown cause. So the zero of these shifts is unsure by about that much, and those from the blank were mostly more negative than the measured ones.", "threshold_shift_of_all_cells_V": {"mean": 0.291, "standard_error": 0.074, "cells": 128, "mean_from_the_stack_with_no_layer": 0.556}, "r2SCAN": {"vacuum_step_hafnia_less_silica_eV": -2.028, "slab_gap_eV": 3.574, "highest_filled_state_shares": {"O": 0.94, "Si": 0.01, "Hf": 0.05, "Al": 0.01, "Nb": 0.0}, "lowest_empty_state_shares": {"O": 0.32, "Si": 0.0, "Hf": 0.07, "Al": 0.01, "Nb": 0.61}, "threshold_shift_V": 0.436, "largest_force_left_eV_per_angstrom": 0.083, "dopants": {"Al": {"effective_coordination_number": 4.14, "oxygen_bond_angstrom": 1.798, "share_of_its_oxygens_on_Si": 0.18, "share_of_its_oxygens_on_Hf": 0.86}, "Nb": {"effective_coordination_number": 5.16, "oxygen_bond_angstrom": 1.962, "share_of_its_oxygens_on_Si": 0.1, "share_of_its_oxygens_on_Hf": 0.8}}, "Si_O_Si_bridges": 44, "oxygens_on_one_Si": 8, "O_O_bonds": 0}, "structure_from_the_learned_potentials": {"cell_angstrom": [10.5, 10.5, 29.0], "elements": "O O O Si O Si O Si O O O Si Si O Si O Si O O Si O O O Si Si O O O Si Si O Si O Si O Si O Si O Si O O Si O Si O O O O Si O O O O O O O O O O Si O Si O Si O O O O O Si O O O O O Hf O Hf Hf Hf Hf O O O O Hf O O Hf O O Hf O O Hf O O Hf O O O Hf O O O O Hf O Hf Hf O O O Hf O Hf O Hf O Hf O O Hf O O O O O O O O O O Hf Hf O Hf O Hf O O Hf O Al O Nb O Al O O O O O Nb O O O Al Al O O Al Al O O", "tags": "0001011001011100000101101101110001101010100110110100101011000011010100011111211122112121222222122211211121212212221112121112222121121121221221121111111111111111111111", "positions_angstrom": [[5.747, 2.725, 7.726], [1.735, 3.892, 5.757], [0.318, 4.396, 7.904], [6.224, 3.146, 9.231], [6.294, 5.914, 7.586], [5.153, 1.515, 14.27], [1.481, 4.229, 10.439], [0.259, 4.372, 6.276], [9.318, 0.576, 5.496], [5.286, 8.506, 16.325], [5.131, 6.697, 5.49], [9.732, 9.904, 10.929], [0.536, 5.077, 9.368], [9.992, 2.173, 14.358], [8.843, 1.992, 6.156], [10.344, 5.91, 5.873], [7.461, 5.685, 8.688], [9.013, 8.357, 6.136], [1.593, 8.544, 7.86], [6.812, 8.992, 11.101], [6.5, 4.325, 5.535], [5.665, 8.896, 9.932], [9.841, 0.048, 12.449], [5.953, 2.95, 6.137], [1.489, 8.153, 9.437], [6.758, 7.815, 12.209], [3.918, 0.04, 8.722], [9.726, 4.88, 10.374], [6.922, 6.478, 13.083], [4.261, 8.944, 9.108], [9.634, 3.344, 5.666], [9.035, 6.769, 6.338], [1.346, 0.962, 8.528], [0.197, 4.101, 11.499], [4.615, 2.811, 15.102], [6.416, 5.857, 5.957], [0.475, 8.976, 10.42], [2.049, 9.017, 6.377], [6.515, 1.918, 10.239], [10.226, 0.905, 8.559], [6.715, 6.326, 9.987], [4.352, 7.884, 7.829], [3.193, 3.701, 6.485], [1.051, 6.601, 9.348], [5.65, 5.431, 10.898], [0.735, 9.336, 5.52], [2.997, 8.413, 10.001], [4.314, 6.076, 11.544], [9.304, 1.963, 7.725], [6.63, 1.47, 11.809], [8.743, 6.346, 7.91], [9.842, 10.011, 7.832], [2.749, 7.397, 14.206], [4.4, 3.028, 5.572], [8.373, 9.057, 10.624], [3.531, 5.275, 6.966], [5.194, 4.125, 10.041], [0.216, 4.852, 12.909], [7.236, 1.981, 5.821], [2.794, 10.474, 6.485], [9.833, 9.723, 6.232], [7.792, 6.409, 5.382], [9.566, 1.645, 12.837], [8.018, 1.968, 12.481], [3.943, 6.858, 6.593], [9.68, 0.77, 10.046], [7.516, 4.09, 9.005], [6.618, 5.139, 12.208], [2.828, 7.73, 5.779], [3.059, 2.506, 7.608], [2.815, 0.906, 7.837], [6.536, 10.368, 11.88], [0.281, 6.439, 15.215], [1.663, 4.943, 16.504], [10.182, 0.185, 16.476], [4.781, 0.479, 17.19], [0.442, 5.582, 23.187], [1.667, 2.581, 15.696], [7.473, 6.753, 19.404], [7.527, 1.44, 19.453], [2.193, 8.247, 22.083], [7.441, 5.583, 23.187], [8.243, 6.359, 13.97], [3.924, 8.8, 18.639], [7.442, 6.836, 21.604], [9.38, 6.318, 17.905], [9.191, 8.246, 22.086], [5.715, 0.4, 19.647], [7.439, 4.112, 21.8], [5.688, 2.996, 22.089], [0.44, 9.362, 21.8], [9.19, 4.435, 23.615], [7.442, 0.331, 23.193], [7.439, 1.585, 21.612], [7.044, 6.131, 16.451], [0.441, 0.33, 23.194], [5.696, 9.684, 23.615], [2.191, 4.433, 23.617], [0.474, 1.568, 19.449], [2.148, 0.402, 18.864], [7.444, 9.364, 21.796], [7.4, 0.224, 17.64], [5.819, 9.373, 18.287], [7.49, 8.282, 18.149], [5.686, 1.628, 23.566], [5.626, 6.552, 14.122], [2.189, 6.876, 23.555], [0.456, 6.917, 19.384], [5.691, 6.878, 23.557], [3.94, 5.583, 23.185], [3.285, 3.766, 16.183], [3.938, 4.11, 21.797], [9.189, 9.682, 23.618], [9.192, 1.626, 23.566], [2.104, 6.928, 16.076], [7.679, 4.748, 18.939], [3.739, 5.964, 13.461], [2.188, 1.623, 23.568], [0.621, 4.339, 14.79], [5.688, 4.437, 23.611], [3.923, 1.68, 19.354], [5.702, 2.887, 20.01], [4.035, 5.842, 16.005], [2.189, 2.993, 22.092], [0.441, 6.835, 21.602], [3.941, 6.836, 21.602], [2.193, 9.681, 23.613], [6.887, 2.654, 17.783], [9.193, 6.876, 23.559], [9.326, 0.284, 19.351], [2.212, 2.651, 19.974], [0.441, 1.583, 21.61], [0.311, 4.87, 19.273], [2.07, 8.095, 20.062], [9.189, 2.995, 22.091], [3.908, 6.983, 19.481], [3.938, 1.584, 21.61], [5.694, 8.247, 22.083], [9.184, 7.727, 20.037], [3.943, 0.33, 23.193], [3.946, 9.363, 21.799], [9.158, 2.806, 19.885], [9.222, 9.48, 17.611], [0.441, 4.11, 21.8], [6.357, 1.348, 16.694], [0.481, 8.584, 18.137], [8.84, 6.482, 15.803], [2.545, 9.007, 16.502], [5.544, 6.807, 15.897], [5.34, 5.673, 18.896], [6.575, 1.205, 15.013], [2.619, 4.492, 14.128], [5.389, 1.978, 12.722], [10.407, 2.523, 17.707], [9.453, 4.27, 18.2], [9.44, 4.397, 16.203], [4.172, 0.233, 14.475], [4.208, 3.22, 17.976], [5.91, 3.994, 18.616], [0.159, 1.735, 16.001], [8.933, 8.274, 15.982], [10.467, 2.542, 11.828], [2.189, 9.184, 18.307], [4.052, 9.788, 15.917], [2.375, 6.646, 18.191], [5.799, 7.963, 19.967]]}, "structure_after_r2SCAN": {"cell_angstrom": [10.5, 10.5, 29.0], "elements": "O O O Si O Si O Si O O O Si Si O Si O Si O O Si O O O Si Si O O O Si Si O Si O Si O Si O Si O Si O O Si O Si O O O O Si O O O O O O O O O O Si O Si O Si O O O O O Si O O O O O Hf O Hf Hf Hf Hf O O O O Hf O O Hf O O Hf O O Hf O O Hf O O O Hf O O O O Hf O Hf Hf O O O Hf O Hf O Hf O Hf O O Hf O O O O O O O O O O Hf Hf O Hf O Hf O O Hf O Al O Nb O Al O O O O O Nb O O O Al Al O O Al Al O O", "tags": "0001011001011100000101101101110001101010100110110100101011000011010100011111211122112121222222122211211121212212221112121112222121121121221221121111111111111111111111", "positions_angstrom": [[5.747, 2.725, 7.726], [1.735, 3.892, 5.757], [0.318, 4.396, 7.904], [6.217, 3.154, 9.214], [6.294, 5.914, 7.586], [5.039, 1.479, 14.145], [1.452, 4.236, 10.428], [0.259, 4.372, 6.276], [9.318, 0.576, 5.496], [5.143, 8.508, 16.201], [5.131, 6.697, 5.49], [9.715, 9.896, 10.909], [0.526, 5.093, 9.352], [9.923, 2.185, 14.294], [8.843, 1.992, 6.156], [10.344, 5.91, 5.873], [7.461, 5.685, 8.688], [9.013, 8.357, 6.136], [1.593, 8.544, 7.86], [6.806, 8.991, 11.068], [6.5, 4.325, 5.535], [5.668, 8.9, 9.902], [9.797, 0.052, 12.425], [5.953, 2.95, 6.137], [1.491, 8.16, 9.434], [6.734, 7.814, 12.171], [3.918, 0.04, 8.722], [9.696, 4.9, 10.326], [6.842, 6.458, 13.012], [4.257, 8.947, 9.096], [9.634, 3.344, 5.666], [9.035, 6.769, 6.338], [1.346, 0.962, 8.528], [0.145, 4.105, 11.448], [4.553, 2.776, 15.015], [6.416, 5.857, 5.957], [0.471, 8.987, 10.404], [2.049, 9.017, 6.377], [6.504, 1.911, 10.196], [10.226, 0.905, 8.559], [6.696, 6.332, 9.968], [4.352, 7.884, 7.829], [3.193, 3.701, 6.485], [1.049, 6.61, 9.35], [5.594, 5.44, 10.829], [0.735, 9.336, 5.52], [2.998, 8.417, 9.998], [4.264, 6.106, 11.457], [9.304, 1.963, 7.725], [6.592, 1.465, 11.758], [8.743, 6.346, 7.91], [9.842, 10.011, 7.832], [2.672, 7.39, 14.073], [4.4, 3.028, 5.572], [8.367, 9.038, 10.599], [3.531, 5.275, 6.966], [5.159, 4.129, 9.982], [0.128, 4.874, 12.845], [7.236, 1.981, 5.821], [2.794, 10.474, 6.485], [9.833, 9.723, 6.232], [7.792, 6.409, 5.382], [9.509, 1.647, 12.776], [7.963, 1.989, 12.442], [3.943, 6.858, 6.593], [9.656, 0.764, 10.034], [7.516, 4.09, 9.005], [6.526, 5.116, 12.153], [2.828, 7.73, 5.779], [3.059, 2.506, 7.608], [2.815, 0.906, 7.837], [6.538, 10.364, 11.853], [0.16, 6.451, 15.12], [1.569, 4.942, 16.37], [10.137, 0.167, 16.403], [4.638, 0.481, 17.054], [0.303, 5.544, 23.038], [1.592, 2.561, 15.622], [7.327, 6.741, 19.25], [7.389, 1.436, 19.303], [2.054, 8.209, 21.933], [7.302, 5.545, 23.038], [8.161, 6.29, 13.892], [3.785, 8.813, 18.522], [7.304, 6.797, 21.454], [9.25, 6.311, 17.775], [9.052, 8.208, 21.936], [5.575, 0.397, 19.506], [7.301, 4.073, 21.65], [5.549, 2.957, 21.94], [0.302, 9.323, 21.65], [9.051, 4.397, 23.465], [7.304, 0.292, 23.044], [7.3, 1.546, 21.462], [6.935, 6.16, 16.369], [0.302, 0.292, 23.044], [5.557, 9.645, 23.465], [2.052, 4.395, 23.467], [0.349, 1.535, 19.302], [2.002, 0.378, 18.715], [7.305, 9.326, 21.646], [7.269, 0.234, 17.499], [5.68, 9.372, 18.146], [7.362, 8.299, 18.037], [5.547, 1.589, 23.416], [5.543, 6.565, 14.028], [2.05, 6.837, 23.405], [0.311, 6.892, 19.246], [5.552, 6.84, 23.408], [3.801, 5.545, 23.036], [3.196, 3.769, 16.042], [3.799, 4.072, 21.648], [9.05, 9.644, 23.468], [9.054, 1.587, 23.416], [1.988, 6.935, 15.922], [7.547, 4.74, 18.801], [3.659, 5.95, 13.363], [2.05, 1.585, 23.418], [0.513, 4.312, 14.698], [5.55, 4.399, 23.462], [3.789, 1.657, 19.195], [5.578, 2.879, 19.864], [3.943, 5.832, 15.855], [2.05, 2.954, 21.942], [0.302, 6.796, 21.452], [3.802, 6.797, 21.452], [2.055, 9.643, 23.463], [6.745, 2.656, 17.627], [9.055, 6.838, 23.41], [9.189, 0.275, 19.223], [2.08, 2.626, 19.827], [0.302, 1.545, 21.46], [0.2, 4.849, 19.113], [1.929, 8.067, 19.918], [9.05, 2.957, 21.941], [3.774, 6.981, 19.331], [3.799, 1.546, 21.46], [5.555, 8.209, 21.933], [9.047, 7.702, 19.891], [3.804, 0.292, 23.043], [3.807, 9.325, 21.649], [9.018, 2.796, 19.739], [9.092, 9.482, 17.484], [0.302, 4.072, 21.65], [6.214, 1.349, 16.547], [0.34, 8.559, 18.0], [8.74, 6.515, 15.708], [2.416, 9.004, 16.369], [5.44, 6.813, 15.787], [5.208, 5.662, 18.748], [6.448, 1.105, 14.879], [2.529, 4.471, 14.015], [5.309, 1.965, 12.613], [10.275, 2.506, 17.576], [9.321, 4.254, 18.062], [9.318, 4.399, 16.091], [4.016, 0.231, 14.335], [4.086, 3.211, 17.851], [5.778, 3.984, 18.473], [0.09, 1.712, 15.908], [8.762, 8.312, 15.833], [10.414, 2.549, 11.779], [2.049, 9.152, 18.165], [3.908, 9.788, 15.778], [2.261, 6.682, 18.021], [5.655, 7.942, 19.815]]}, "run_times": ["melt and quench of 2 cells with the learned potential PET-MAD, 64 runs (166 atoms): 2,433 to 7,485 s each on 4 vCPUs (AMD EPYC, Intel Xeon).", "r²SCAN relaxation, 128 runs (166 atoms): 93 to 1,123 s each on 16 vCPUs (AMD EPYC, Intel Xeon).", "HSE06 single point, 4 runs (166 atoms): 483 to 681 s each on 16 vCPUs (AMD EPYC)."]}